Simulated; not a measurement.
{"material": "amorphous Ga₃₇Zn₂₉Sn₂₁Al₁₃ oxide", "nominal_atomic_percent": {"Al": 5.28, "Ga": 15.04, "O": 59.35, "Sn": 8.54, "Zn": 11.79}, "how_its_cells_were_made": "The learned potential PET-MAD-S 1.6 cooled 6 melts of about 99 atoms (starting temperature 3300 to 4100 K) at 72 to 220 K/ps, with its pressure corrected to DFT's, to 45% of their starting temperature, and then to 300 K in a few ps. VASP, in r²SCAN+rVV10 without spin, then relaxed each glass's atoms and volume at 0 K. Springs kept the hot anions from pairing. So fast a quench leaves more disorder than a real glass has, and the composition may really crystallise or unmix.", "cell": "Number 3 of 6. One cell's values scatter about the glass's.", "atoms_in_the_cell": {"Al": 5, "Ga": 15, "O": 59, "Sn": 9, "Zn": 11}, "structure": {"method": "A learned potential's quench, last relaxed in r²SCAN+rVV10 by our DFT code.", "cubic_cell_side_angstrom": 10.591, "positions_angstrom": {"Al": [[6.93, 0.8, 2.84], [3.82, 1.72, 3.27], [5.94, 1.4, 6.26], [8.27, 4.58, 9.18], [1.68, 7.13, 5.8]], "Ga": [[0.91, 0.83, 10.0], [8.35, 3.2, 1.67], [10.22, 0.49, 2.28], [5.51, 3.17, 8.64], [0.0, 6.44, 8.58], [2.23, 6.09, 0.27], [3.35, 8.84, 9.87], [6.07, 0.17, 10.27], [2.1, 3.49, 8.78], [7.74, 9.83, 5.66], [5.97, 7.07, 3.41], [0.36, 8.48, 0.15], [4.13, 9.47, 3.42], [0.23, 4.14, 6.65], [3.04, 2.88, 5.79]], "O": [[2.42, 1.66, 9.32], [1.63, 4.15, 10.43], [6.1, 7.34, 7.65], [3.09, 2.19, 1.78], [9.63, 3.49, 5.23], [1.42, 10.48, 6.9], [5.06, 0.47, 3.22], [9.29, 3.93, 7.83], [9.01, 0.45, 6.45], [3.88, 4.1, 8.6], [8.73, 6.3, 8.77], [8.71, 1.51, 2.59], [6.93, 1.82, 4.81], [2.3, 9.77, 3.03], [4.78, 8.13, 2.45], [10.17, 3.97, 2.15], [1.56, 2.86, 7.01], [5.38, 1.85, 9.89], [9.6, 8.79, 9.38], [7.22, 10.19, 8.96], [4.38, 3.15, 4.08], [10.1, 0.83, 8.85], [7.38, 7.31, 2.33], [3.59, 9.49, 5.22], [0.72, 8.49, 4.91], [4.31, 1.88, 6.81], [0.58, 1.51, 1.07], [0.46, 5.73, 5.53], [6.94, 10.45, 1.27], [1.23, 5.17, 8.01], [3.54, 6.93, 9.74], [6.49, 4.72, 8.93], [0.47, 7.75, 7.3], [8.44, 3.47, 10.49], [2.7, 1.44, 4.63], [4.36, 10.07, 0.23], [5.22, 5.42, 3.35], [6.85, 2.25, 7.56], [2.54, 6.91, 4.16], [3.16, 7.29, 6.77], [5.88, 7.74, 5.12], [3.28, 4.7, 5.79], [8.44, 6.26, 5.01], [1.53, 9.64, 9.79], [10.28, 9.26, 1.78], [0.08, 0.56, 4.05], [7.96, 4.47, 3.05], [10.26, 6.85, 2.93], [6.07, 10.23, 6.32], [1.68, 3.81, 3.75], [0.49, 6.67, 10.3], [6.41, 4.41, 5.77], [2.05, 7.89, 1.09], [4.0, 9.53, 8.23], [6.48, 2.51, 2.22], [8.54, 8.61, 6.89], [7.85, 9.88, 3.85], [6.47, 7.67, 10.24], [2.67, 5.22, 1.83]], "Sn": [[1.68, 10.36, 4.92], [9.75, 5.08, 3.84], [1.34, 7.96, 2.92], [6.3, 3.71, 3.86], [7.7, 8.18, 8.8], [3.27, 5.06, 3.78], [1.46, 3.44, 1.75], [4.74, 8.58, 6.61], [10.31, 9.75, 7.67]], "Zn": [[9.22, 1.63, 4.76], [8.29, 1.21, 8.36], [6.77, 6.26, 6.09], [5.4, 6.29, 9.38], [8.81, 8.32, 2.93], [3.74, 1.4, 0.22], [7.98, 3.63, 6.45], [6.34, 8.61, 1.29], [3.35, 5.59, 7.52], [9.67, 7.35, 5.84], [3.1, 0.59, 7.76]]}}, "density": {"method": "The volume that VASP's r²SCAN+rVV10 gave after the learned potential's quench.", "known_error": "It was 4% from the measured density (root mean square) in 45 oxide glasses and dense films.", "g_per_cm3": 5.47}, "thermal_conductivity": {"method": "Calculated by the harmonic theory of Allen and Feldman, in r²SCAN+rVV10 without spin, by our plane-wave PAW DFT code. That relaxed the cell's atoms again at its volume, to 0.003 eV/Å, and found its force constants by perturbation theory, at 500 eV and Γ. They were interpolated to 4×4×4 wavevectors, with the long-ranged forces of the Born charges. A mode's diffusivity sums its couplings to the others by the heat flux, and we gave that sum's delta function a Gaussian's standard deviation of 1.1 meV, which is four spacings of the lower half of the modes. The modes have Bose–Einstein statistics, and the structure is frozen at every temperature. Anharmonicity, the long free paths of sound waves, any electrons' heat and a film's interfaces are left out.", "known_error": "It usually reads low, and it failed its check on films. For about 55 bulk oxide glasses at room temperature, it gave a median 0.8 of the measured value, and 0.65 to 1.1 for eight in ten. About a quarter of those were measured as diffusivities, which we multiplied by our own heat capacities. For 19 oxide and nitride films the median was 0.8 too, but that range was 0.5 to 1.6, and it predicted the changes between one laboratory's films no better than assuming none. In–Zn and In–Ga–Zn oxides read 0.45 to 0.75, and no oxide of Hf or Zr could be checked. Other temperatures are nearly unchecked, and the cold values can be much lower still, as Si₃N₄'s was at 100 K.", "at_300_k_w_per_m_k": 0.842, "along_x_y_and_z_at_300_k_w_per_m_k": [0.821, 0.887, 0.82], "by_temperature_w_per_m_k": {"100 K": 0.46, "150 K": 0.613, "200 K": 0.717, "250 K": 0.791, "300 K": 0.842, "400 K": 0.907, "500 K": 0.943, "600 K": 0.964}}, "dielectric_response": {"method": "Perturbation theory in r²SCAN+rVV10 by our DFT code, on a shifted 2×2×2 mesh, with the ions' part from the harmonic modes at Γ. One soft mode can dominate that part in a cell.", "known_error": "These weren't themselves checked against measurements. In 356 oxide cells both constants were a median 2% above those of a method in VASP, whose static constant erred by about 25% against measured oxides. That one was 1.6 to 1.8 times too high for five of nine films with much La or Zr, and only 0.4 to 0.6 of the four highest measured constants, those of Nb₂O₅, SrTa₂O₆, LaLuO₃ and a bismuth borate.", "electronic_dielectric_constant": 3.74, "static_dielectric_constant": 12.1, "mean_born_charges_e": {"Al": 2.9, "Ga": 2.95, "O": -2.0, "Sn": 3.99, "Zn": 2.11}}, "notes_on_the_results": {"remarks": ["1 of the 6 melts showed Bragg peaks at first, and ended amorphous only when cooled again, faster."]}, "run_times": ["r²SCAN+rVV10 relaxation, perturbation theory with a field and Allen–Feldman sums in our DFT code (99 atoms): 863 s on 16 vCPUs (Intel Xeon)."]}